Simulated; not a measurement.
{"conductor": "W (bcc)", "boundary": "Σ5 (310)[001] symmetric tilt boundary", "disorientation_deg": 36.9, "guest": "Zn", "series": ["The resistance that guests add to the Σ5 (310)[001] symmetric tilt boundary of W (bcc)", "The resistance that Zn adds to conductors' grain boundaries"], "method": "Landauer transmission at zero bias between two semi-infinite perfect crystals, from plane-wave PAW DFT in our DFT code, in r²SCAN, PBEsol, LAK (the meta-GGA of Lebeda, Aschebrock and Kümmel) and PBEsol+SOC (with spin–orbit coupling), all on one structure. The junction's potential comes from a slab of 49 atoms, with about 15 Å or more of each crystal, k-points that span 38 Å or more, a Gaussian smearing of 0.1 eV and no search for lower electronic states. Each crystal's potential comes from a bulk run of its own. The plane waves fade out smoothly around 360 eV in r²SCAN, 330 eV in PBEsol, 570 eV in LAK and 330 eV in PBEsol+SOC. The conductance per area, G, is averaged over the electrons' energies at 300 K, with the atoms at rest, and is summed over 1,929 inequivalent k-points in r²SCAN, which the program refined. With G₁ and G₂ the perfect crystals' ballistic conductances, the specific resistance is 1/G − (1/G₁ + 1/G₂)/2, a formula that takes the arriving electrons' directions to be randomised. 1 fΩ m² is 10⁻¹⁵ Ω m². Those sizes and methods are of the cell with 6.3 guests per nm². The clean boundary has the same cutoffs, in its own repeat.", "structure_found_by": "The clean boundary is flat, ordered and at 0 K. 2,115 trials on interatomic potentials, ranked by the learned potential PET-MAD, proposed its forms. r²SCAN relaxed the best in a periodic bicrystal, whose boundaries are about 13 Å apart, and this is the lowest that ended soundly, or the simplest that ties with it. It was then set between two perfect crystals at r²SCAN's lattice, which were held at the offset of that bicrystal's grains, and r²SCAN relaxed the 19 Å between them again, in a slab with about 7 Å or more of each. At 1.26 guests per nm², a learned potential proposed the guest's sites, r²SCAN relaxed 6 of them, and the lowest sound one was taken. Each denser cell starts from that site in a smaller repeat, with no new search, so it needn't be the lowest form at its coverage, and whether it would form wasn't calculated. Every cell was relaxed as a bicrystal with guests at one of its two boundaries, whose grains could part and slide, and then between perfect crystals as the clean one was. The guests are an ordered array, and not a random one. The dilute guest had no moment over 0.1 μB, so no cell has spin.", "tests": "On 15 ordered grain boundaries in 11 conductors, 25 Å of each crystal in the slab changed the resistance by at most 0.5%. Relaxing a region about 10 Å thicker around each of those boundaries changed its resistance by at most 2%. As a second code, SIESTA with TBtrans repeated 200 of our smaller ordered boundaries in PBEsol, on the same structures and by the same formula. Of those, 95 had a guest, and 183 were drawn at random. It gave no result on 2 more. Our DFT code's whole resistance differed from SIESTA's by a median 1.3%, and by at most 20%. In seven null tests, in which the guest was the host's own atom in a shaken supercell, the resistance came within 1.5% of the clean boundary's, and our margin for a real change is twice that. Without the refined run, what the guests add in the main method moved by a median 0.2% of the clean boundary's resistance, and by at most 3%, in 51 cells of 19 cases. A null test at copper's coherent twin was then 3.6% off, so without that run the margin is 7% at a boundary that reflects under a tenth.", "lab_check": "We found no usable measurement of what a known amount of an impurity adds to a boundary's resistance. On elemental metals' clean boundaries this method missed its lab check, as in earlier studies, since real polycrystals resisted up to several times as much.", "the_dilute_site": {"about": "In r²SCAN, PBEsol and RPBE, on r²SCAN's structures, scaled to each method's lattice, at a fixed length and at 0 K. A negative energy favours the boundary over the guest's lowest site in the bulk. In 20 tests, twice the area moved such an energy by about 0.04 eV on average (3 to 6% of the mean size), and by 0.2 eV at most. The lab check above isn't of these energies.", "sort": "in place of W", "distance_from_the_boundary's_plane_A": 1.31, "segregation_energy_eV": {"r²SCAN": -0.61, "PBEsol": -0.55, "RPBE": -0.52}}, "by_coverage": [{"guests_per_nm2": 1.26, "guests'_spacing_along_their_rows_and_between_those_A": [9.4, 8.5], "doubts": ["Some of these results are doubtful; see the notes after them."], "results": {"r²SCAN": {"specific_resistance_fOhm_m2": 1.32, "conductance_per_fOhm_m2": 0.4051, "perfect_crystal's_ballistic_conductance_per_fOhm_m2": 0.87, "percent_of_channels_reflected": 53.5, "program's_estimate_of_the_k_sum's_error_in_the_conductance_percent": 0.7}, "PBEsol": {"specific_resistance_fOhm_m2": 1.19, "conductance_per_fOhm_m2": 0.4463, "perfect_crystal's_ballistic_conductance_per_fOhm_m2": 0.952, "percent_of_channels_reflected": 53.1, "program's_estimate_of_the_k_sum's_error_in_the_conductance_percent": 0.7}, "LAK": {"specific_resistance_fOhm_m2": 1.56, "conductance_per_fOhm_m2": 0.3485, "perfect_crystal's_ballistic_conductance_per_fOhm_m2": 0.765, "percent_of_channels_reflected": 54.5, "program's_estimate_of_the_k_sum's_error_in_the_conductance_percent": 0.8}, "PBEsol+SOC": {"specific_resistance_fOhm_m2": 1.45, "conductance_per_fOhm_m2": 0.3716, "perfect_crystal's_ballistic_conductance_per_fOhm_m2": 0.807, "percent_of_channels_reflected": 53.9, "program's_estimate_of_the_k_sum's_error_in_the_conductance_percent": 0.9}}, "clean_boundary's_specific_resistance_fOhm_m2": {"r²SCAN": 1.13, "PBEsol": 1.03, "LAK": 1.28, "PBEsol+SOC": 1.24}, "added_resistance_fOhm_m2": {"r²SCAN": 0.19, "PBEsol": 0.16, "LAK": 0.28, "PBEsol+SOC": 0.21}, "added_as_percent_of_the_clean": {"r²SCAN": 16, "PBEsol": 16, "LAK": 22, "PBEsol+SOC": 17}, "agreement": "All 4 methods with a value have it raise the resistance, by 16% to 22%.", "in_r²SCAN": {"guest's_neighbours_within_1.25_times_its_shortest_bonds_A": {"W": [2.58, 2.64, 2.66, 2.71, 2.72, 2.74, 2.97, 2.99, 3.01, 3.01]}, "widening_over_the_clean_boundary_A": -0.02, "grains'_slide_from_the_start_A": 0.05, "largest_change_in_a_distance_under_3.5_A_from_the_start_A": 0.01, "guest's_Bader_charge_e": -0.16}, "notes_on_the_results": {"doubts": ["In r²SCAN and PBEsol and LAK and PBEsol+SOC this cell or the clean one lacks the second, refined self-consistent run, so their difference is less sure."]}}, {"guests_per_nm2": 3.15, "guests'_spacing_along_their_rows_and_between_those_A": [5.3, 6.0], "doubts": ["Some of these results are doubtful; see the notes after them."], "results": {"r²SCAN": {"specific_resistance_fOhm_m2": 1.61, "conductance_per_fOhm_m2": 0.3625, "perfect_crystal's_ballistic_conductance_per_fOhm_m2": 0.871, "percent_of_channels_reflected": 58.4, "program's_estimate_of_the_k_sum's_error_in_the_conductance_percent": 0.8}, "PBEsol": {"specific_resistance_fOhm_m2": 1.43, "conductance_per_fOhm_m2": 0.4031, "perfect_crystal's_ballistic_conductance_per_fOhm_m2": 0.952, "percent_of_channels_reflected": 57.7, "program's_estimate_of_the_k_sum's_error_in_the_conductance_percent": 0.8}, "LAK": {"specific_resistance_fOhm_m2": 1.98, "conductance_per_fOhm_m2": 0.3043, "perfect_crystal's_ballistic_conductance_per_fOhm_m2": 0.766, "percent_of_channels_reflected": 60.3, "program's_estimate_of_the_k_sum's_error_in_the_conductance_percent": 0.8}, "PBEsol+SOC": {"specific_resistance_fOhm_m2": 1.76, "conductance_per_fOhm_m2": 0.3335, "perfect_crystal's_ballistic_conductance_per_fOhm_m2": 0.807, "percent_of_channels_reflected": 58.7, "program's_estimate_of_the_k_sum's_error_in_the_conductance_percent": 0.9}}, "clean_boundary's_specific_resistance_fOhm_m2": {"r²SCAN": 1.13, "PBEsol": 1.03, "LAK": 1.28, "PBEsol+SOC": 1.24}, "added_resistance_fOhm_m2": {"r²SCAN": 0.48, "PBEsol": 0.4, "LAK": 0.7, "PBEsol+SOC": 0.52}, "added_as_percent_of_the_clean": {"r²SCAN": 42, "PBEsol": 39, "LAK": 54, "PBEsol+SOC": 42}, "agreement": "All 4 methods with a value have it raise the resistance, by 39% to 54%.", "in_r²SCAN": {"guest's_neighbours_within_1.25_times_its_shortest_bonds_A": {"W": [2.56, 2.63, 2.63, 2.69, 2.73, 2.73, 2.91, 2.95, 3.02, 3.04]}, "widening_over_the_clean_boundary_A": -0.08, "grains'_slide_from_the_start_A": 0.24, "largest_change_in_a_distance_under_3.5_A_from_the_start_A": 0.13, "guest's_Bader_charge_e": -0.19}, "notes_on_the_results": {"doubts": ["In r²SCAN and PBEsol and LAK and PBEsol+SOC this cell or the clean one lacks the second, refined self-consistent run, so their difference is less sure."]}}, {"guests_per_nm2": 6.3, "guests'_spacing_along_their_rows_and_between_those_A": [3.2, 5.0], "doubts": ["Some of these results are doubtful; see the notes after them."], "results": {"r²SCAN": {"specific_resistance_fOhm_m2": 1.86, "conductance_per_fOhm_m2": 0.3322, "perfect_crystal's_ballistic_conductance_per_fOhm_m2": 0.869, "percent_of_channels_reflected": 61.8, "program's_estimate_of_the_k_sum's_error_in_the_conductance_percent": 0.6}, "PBEsol": {"specific_resistance_fOhm_m2": 1.73, "conductance_per_fOhm_m2": 0.3595, "perfect_crystal's_ballistic_conductance_per_fOhm_m2": 0.951, "percent_of_channels_reflected": 62.2, "program's_estimate_of_the_k_sum's_error_in_the_conductance_percent": 0.8}, "LAK": {"specific_resistance_fOhm_m2": 2.03, "conductance_per_fOhm_m2": 0.2993, "perfect_crystal's_ballistic_conductance_per_fOhm_m2": 0.765, "percent_of_channels_reflected": 60.9, "program's_estimate_of_the_k_sum's_error_in_the_conductance_percent": 0.6}, "PBEsol+SOC": {"specific_resistance_fOhm_m2": 1.96, "conductance_per_fOhm_m2": 0.3124, "perfect_crystal's_ballistic_conductance_per_fOhm_m2": 0.806, "percent_of_channels_reflected": 61.3, "program's_estimate_of_the_k_sum's_error_in_the_conductance_percent": 0.8}}, "clean_boundary's_specific_resistance_fOhm_m2": {"r²SCAN": 1.13, "PBEsol": 1.03, "LAK": 1.28, "PBEsol+SOC": 1.24}, "added_resistance_fOhm_m2": {"r²SCAN": 0.73, "PBEsol": 0.7, "LAK": 0.75, "PBEsol+SOC": 0.72}, "added_as_percent_of_the_clean": {"r²SCAN": 64, "PBEsol": 68, "LAK": 58, "PBEsol+SOC": 58}, "agreement": "All 4 methods with a value have it raise the resistance, by 58% to 68%.", "in_r²SCAN": {"guest's_neighbours_within_1.25_times_its_shortest_bonds_A": {"W": [2.55, 2.55, 2.56, 2.57, 2.57, 2.61, 2.61, 2.63, 2.97], "Zn": [3.17, 3.17]}, "widening_over_the_clean_boundary_A": -0.39, "grains'_slide_from_the_start_A": 1.03, "largest_change_in_a_distance_under_3.5_A_from_the_start_A": 0.95, "guest's_Bader_charge_e": -0.49}, "notes_on_the_results": {"doubts": ["From its start at the searched site the grains slid by 1.0 Å, and neighbours' distances changed by up to 0.9 Å. So the boundary has changed its form, and the added resistance includes that.", "In r²SCAN and PBEsol and LAK and PBEsol+SOC this cell or the clean one lacks the second, refined self-consistent run, so their difference is less sure."]}}], "the_boundary": {"about": "In r²SCAN, for the clean boundary in the periodic bicrystal. A bond joins atoms within 3.83 Å. An atom is disturbed if its neighbours lie, as a root mean square, over a tenth of the shortest bond from their places in either grain.", "lattice_constants_A": [3.169, 3.169, 3.169], "energy_J_m2": 2.387, "excess_volume_A3_per_A2": 0.31, "repeat's_area_A2": 15.9, "the_boundary's_plane_is": "no mirror or glide plane", "disturbed_atoms_per_nm2": 31.5, "net_bonds_missing_per_nm2": 12.6, "shortest_distances_A": {"bicrystal": {"W–W": 2.57}, "bulk": {"W–W": 2.74}}}, "structure_at_6.3_guests_per_nm2": {"guest's_place_among_the_atoms_between_counted_from_0": 8, "repeat_in_the_plane_A": [[3.169, 0.0, 0.0], [1.5845, 5.0106, 0.0]], "lower_crystal": {"fills_the_heights_below_A": 3.674, "vectors_A": [[3.169, 0.0, 0.0], [-1.5845, 5.0106, 0.0], [-1.5845, 2.0042, 1.0021]], "atoms_A": [["W", 3.467, 3.539, 7.181]]}, "atoms_between_A": [["W", 3.466, 2.536, 4.169], ["W", 1.882, 4.54, 5.181], ["W", 1.881, 1.535, 6.179], ["W", 3.465, 3.53, 7.176], ["W", 0.296, 0.548, 8.178], ["W", 1.881, 2.524, 9.21], ["W", 3.465, 4.606, 10.104], ["W", 3.465, 1.35, 11.422], ["Zn", 1.88, 3.404, 11.693], ["W", 3.464, 4.78, 13.184], ["W", 1.879, 2.688, 14.153], ["W", 0.294, 0.726, 15.117], ["W", 3.463, 3.711, 16.142], ["W", 1.878, 1.708, 17.141], ["W", 1.878, 4.721, 18.129], ["W", 3.463, 2.717, 19.141], ["W", 1.878, 0.71, 20.144], ["W", 1.878, 3.718, 21.142], ["W", 3.462, 1.715, 22.148]], "upper_crystal": {"fills_the_heights_above_A": 22.649, "vectors_A": [[-3.169, 0.0, 0.0], [1.5845, -5.0106, 0.0], [1.5845, -2.0042, 1.0021]], "atoms_A": [["W", 3.462, 2.718, 19.142]]}}, "run_times": ["r²SCAN relaxation between two leads, in our DFT code, 2 runs (33 atoms): 33 to 66 s each on 16 vCPUs (AMD EPYC).", "r²SCAN relaxation of a bicrystal and its third vector, in our DFT code (130 atoms): 152 s on 32 vCPUs (AMD EPYC).", "r²SCAN relaxation of a bicrystal and its third vector, in our DFT code (130 atoms): 16 s on one H100.", "r²SCAN relaxation between two leads, in our DFT code (165 atoms): 410 s on 32 vCPUs (Intel Xeon).", "r²SCAN transmission in our DFT code, 2 runs (98 to 245 atoms): 94 to 380 s each on one H100.", "PBEsol transmission in our DFT code, 2 runs (98 to 245 atoms): 123 to 462 s each on one H100.", "LAK transmission in our DFT code, 2 runs (98 to 245 atoms): 175 to 537 s each on one H100.", "PBEsol+SOC transmission in our DFT code, 4 runs (49 to 245 atoms): 233 to 2,546 s each on one H100.", "r²SCAN transmission in our DFT code, 2 runs (49 atoms): 758 to 1,304 s each on 16 vCPUs (AMD EPYC, Intel Xeon 6975P-C).", "PBEsol transmission in our DFT code, 2 runs (49 atoms): 1,475 to 2,254 s each on 16 vCPUs (Intel Xeon, Intel Xeon 6975P-C).", "LAK transmission in our DFT code, 2 runs (49 atoms): 1,079 to 2,109 s each on 16 vCPUs (AMD EPYC, AMD EPYC 9755).", "r²SCAN relaxation of a bicrystal and its third vector, in our DFT code, 4 runs (26 to 52 atoms): 27 to 103 s each on 16 vCPUs (AMD EPYC, AMD EPYC 9755).", "r²SCAN relaxation between two leads, in our DFT code (66 atoms): 13 s on one H100."]}